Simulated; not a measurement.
{"material": "amorphous Ge₃₂Sb₃₂Se₃₆", "family": "infrared chalcogenide glasses", "design": {"base": "Ge", "second": "Se", "second_percent": 36, "third": "Sb", "third_percent": 32, "fourth": null, "fourth_percent": 0}, "nominal_atomic_percent": {"Ge": 32.0, "Sb": 32.0, "Se": 36.0}, "method": "One cell of this glass, which learned potentials quenched from the melt and DFT then relaxed. One cell's values scatter about the glass's. The melts were cooled under a load, which was chosen to bring six trial glasses near their measured densities. So fast a quench leaves more disorder than a real glass has, and the composition may really crystallise or unmix. VASP then calculated the cells in r²SCAN+rVV10 at one k-point, without spin. A learned potential proposes how the ions follow a strain or a field, and directions in which it slides are pinned. That can leave one cell's modulus a fifth too high. The moduli are Voigt's averages, an upper bound. Neighbours are counted within 0.4 Å of the sum of their covalent radii but not across four-membered rings, and their means are over the atoms. The mean bond length averages each kind of bond's median. The formation energy is from the elements' crystals and molecules, with no correction. The electrons' responses are plain r²SCAN's. The spectrum is of independent electrons on a finer mesh, with the empty bands raised by HSE06's shift. Tauc's line is fitted where α is 100,000 to 400,000 per cm. The index is at 1550 nm, from that spectrum alone. The index leaves out the defects' absorption, below the Tauc gap or under 0.25 eV in r²SCAN. A nearly gapless cell's index can be a fifth from the others'.", "check_against_measurements": {"summary": "Against measurements on chalcogenide films and glasses, this method's mean error, and its root-mean-square error in a change, were: density 3% low and 4% (32 cases, and 1 with no value); Young's modulus 14% low and 20% (32 cases); index 7% high and 11% (18 cases); dielectric constant κ 4% high and 24% (8 cases, and 2 with no value); Tauc gap 22% low and 29% (27 cases). Over amorphous materials of all sorts, they were 1% high and 2% for 50 bond lengths, and 1% high and 13% for 53 coordination numbers. Between like materials the Tauc gap did no better than predicting no change. There were too few cases to judge dielectric constant κ. No formation energy or thermal conductivity was compared.", "properties": {"density": {"bar": "met", "least_change_taken_as_resolved": "10%"}, "Young's modulus": {"bar": "missed, with an error in a change of 20%, against a bar of 13% and 44% for predicting no change", "least_change_taken_as_resolved": "22%"}, "refractive index": {"bar": "missed, with an error in a change of 11%, against a bar of 3.5% and 22% for predicting no change", "least_change_taken_as_resolved": "13%"}, "mean bond length": {"bar": "missed, with an error in a change of 2.7% among films, against a bar of 2% and 22% for predicting no change", "least_change_taken_as_resolved": "4%"}, "mean coordination number": {"bar": "missed, with an error in a change of 13% (15% among films), against a bar of 10% and 69% for predicting no change", "least_change_taken_as_resolved": "17%"}}, "failed": {"Tauc gap, between like materials": "an error in a change of 29%, against a bar of 9% and 24% for predicting no change"}}, "atoms_in_the_cell": {"Ge": 32, "Sb": 32, "Se": 36}, "density_g_per_cm3": 5.396, "youngs_modulus_gpa": 34.486, "mean_coordination": 3.04, "mean_bond_length_angstrom": 2.616, "formation_energy_ev_per_atom": -0.037, "bulk_modulus_gpa": 24.865, "shear_modulus_gpa": 13.589, "failures": [], "structure_from_the_learned_potential": {"cubic_cell_side_angstrom": 14.12, "positions_angstrom": {"Ge": [[13.905, 5.551, 2.032], [0.764, 6.051, 5.978], [7.385, 8.338, 4.627], [12.581, 7.522, 2.69], [11.203, 7.62, 7.333], [5.487, 0.604, 4.94], [7.246, 3.32, 13.44], [12.968, 1.105, 9.487], [0.487, 8.77, 8.594], [13.477, 3.588, 9.378], [0.177, 1.968, 1.001], [2.312, 2.157, 12.157], [7.34, 5.87, 4.203], [5.573, 4.465, 5.369], [0.57, 2.648, 6.105], [11.511, 11.353, 9.15], [13.04, 12.416, 0.406], [13.197, 1.649, 12.939], [5.733, 2.65, 3.53], [10.213, 2.018, 10.93], [6.464, 13.405, 12.55], [4.411, 0.695, 7.203], [13.299, 0.662, 5.777], [3.373, 7.807, 6.67], [14.063, 10.128, 0.368], [13.882, 13.982, 2.126], [5.403, 5.654, 8.996], [9.082, 10.189, 11.717], [6.328, 1.133, 0.048], [10.958, 7.39, 4.671], [1.527, 5.251, 3.767], [5.674, 12.311, 9.291]], "Sb": [[8.718, 11.809, 4.491], [11.739, 0.273, 3.665], [8.777, 8.693, 13.978], [8.907, 13.005, 11.486], [7.185, 10.33, 6.435], [4.37, 12.772, 3.533], [5.209, 7.408, 12.506], [9.435, 6.129, 12.759], [11.423, 7.103, 10.424], [7.721, 9.139, 9.598], [8.09, 13.284, 8.697], [5.985, 10.955, 13.505], [12.987, 13.279, 11.92], [1.6, 12.385, 11.478], [5.003, 4.756, 13.648], [8.356, 2.011, 3.218], [2.732, 7.538, 1.177], [3.276, 11.034, 0.482], [3.223, 6.525, 10.494], [12.174, 11.572, 4.112], [6.31, 1.571, 8.979], [4.166, 1.328, 1.684], [6.73, 11.68, 2.309], [4.513, 10.557, 5.367], [10.84, 11.508, 1.561], [0.734, 9.03, 2.735], [0.921, 12.146, 3.623], [11.639, 8.868, 0.54], [9.018, 4.327, 1.043], [2.353, 2.378, 8.14], [1.69, 9.661, 12.572], [9.712, 4.303, 6.969]], "Se": [[11.717, 0.44, 7.53], [7.983, 3.102, 11.196], [5.509, 10.287, 10.598], [11.437, 9.89, 11.235], [13.967, 11.022, 8.838], [9.736, 5.202, 4.292], [9.443, 8.893, 3.5], [3.897, 12.439, 7.683], [1.11, 0.292, 9.064], [2.85, 8.925, 8.924], [7.349, 3.167, 6.68], [1.923, 2.938, 4.153], [2.34, 3.031, 0.534], [7.844, 0.031, 5.372], [2.479, 5.547, 7.496], [3.637, 6.074, 3.161], [14.018, 7.065, 10.124], [8.892, 6.641, 7.594], [7.057, 6.792, 10.704], [7.095, 5.978, 1.8], [1.038, 13.279, 5.933], [5.628, 9.218, 3.124], [2.454, 13.367, 13.825], [0.969, 6.052, 0.006], [0.042, 8.321, 6.244], [12.029, 6.364, 12.929], [10.397, 9.915, 7.43], [5.667, 7.425, 7.301], [11.17, 4.241, 9.839], [0.155, 3.512, 11.807], [4.037, 3.768, 11.381], [10.902, 2.184, 13.268], [12.741, 3.501, 2.003], [8.057, 0.141, 1.417], [13.108, 4.499, 6.267], [4.86, 14.011, 10.831]]}}, "structure_relaxed_by_dft": {"cubic_cell_side_angstrom": 14.076, "positions_angstrom": {"Ge": [[13.972, 5.552, 1.954], [0.764, 6.254, 5.871], [7.486, 8.281, 4.653], [12.694, 7.554, 2.668], [11.199, 7.518, 7.304], [5.461, 0.568, 4.986], [7.152, 3.286, 13.463], [12.467, 0.566, 9.414], [0.514, 8.775, 8.552], [13.281, 2.978, 9.522], [0.348, 1.885, 1.081], [2.401, 2.226, 12.023], [7.454, 5.794, 4.296], [5.662, 4.403, 5.55], [0.358, 2.847, 6.067], [11.411, 11.292, 9.171], [13.218, 12.204, 0.542], [13.192, 1.476, 13.024], [5.79, 2.656, 3.61], [10.206, 1.983, 10.984], [6.328, 13.305, 12.552], [4.179, 0.862, 7.123], [13.022, 0.898, 5.677], [3.362, 7.96, 6.348], [14.063, 9.892, 0.382], [14.054, 13.812, 2.21], [5.254, 5.68, 8.677], [8.914, 10.076, 11.667], [6.229, 1.093, 0.109], [11.046, 7.288, 4.633], [1.607, 5.308, 3.728], [5.653, 12.233, 9.202]], "Sb": [[8.768, 11.797, 4.309], [11.756, 0.389, 3.42], [8.422, 8.348, 13.794], [8.743, 12.866, 11.464], [7.428, 10.373, 6.405], [4.133, 12.689, 3.621], [5.736, 7.527, 12.573], [9.447, 5.97, 12.54], [11.45, 7.144, 10.408], [7.759, 8.999, 9.414], [8.037, 13.263, 8.628], [5.889, 10.907, 13.677], [12.842, 13.029, 12.132], [1.466, 12.305, 11.376], [5.011, 4.889, 13.566], [8.395, 2.078, 3.148], [2.881, 7.524, 1.165], [3.13, 11.083, 0.472], [3.339, 6.879, 10.259], [11.912, 11.675, 4.113], [6.257, 1.551, 8.828], [4.17, 1.36, 1.844], [6.53, 11.627, 2.4], [4.643, 10.616, 5.55], [10.839, 11.472, 1.445], [0.941, 9.013, 2.787], [0.928, 12.083, 3.986], [11.57, 8.788, 0.524], [9.012, 4.191, 1.076], [1.766, 2.816, 8.338], [1.752, 9.599, 12.456], [9.888, 4.177, 7.122]], "Se": [[11.236, 0.926, 7.24], [7.905, 2.876, 11.242], [5.55, 10.143, 10.382], [11.339, 9.87, 11.318], [13.904, 11.002, 8.937], [9.824, 5.088, 4.297], [9.518, 8.758, 3.422], [3.832, 12.478, 7.615], [0.922, 0.437, 9.137], [2.872, 9.097, 8.659], [7.473, 2.984, 6.725], [1.996, 3.019, 4.31], [2.464, 3.017, 0.516], [7.823, 13.98, 5.408], [2.423, 5.676, 7.45], [3.776, 5.961, 3.077], [0.124, 7.013, 10.076], [8.883, 6.531, 7.503], [7.055, 6.619, 10.426], [7.173, 5.913, 1.869], [0.691, 13.405, 6.19], [5.667, 9.156, 3.16], [2.472, 13.411, 13.655], [1.143, 6.052, 14.025], [14.015, 8.503, 6.212], [12.009, 6.315, 12.87], [10.495, 9.866, 7.34], [5.617, 7.541, 7.083], [11.13, 4.308, 9.789], [0.075, 3.39, 11.84], [3.995, 4.021, 11.277], [10.884, 2.054, 13.333], [12.826, 3.466, 1.998], [8.028, 0.14, 1.41], [12.968, 4.764, 6.046], [4.724, 13.79, 10.822]]}}, "run_times": ["melt and quench on a learned NEP in LAMMPS, and an anneal on PET-MAD-S 1.6, 6 runs (100 atoms): 1,137 to 1,495 s each on 4 vCPUs (AMD EPYC).", "r²SCAN+rVV10 relaxation in VASP, 6 runs (100 atoms): 677 to 2,451 s each on 16 vCPUs (AMD EPYC, Intel Xeon).", "r²SCAN response to a field in VASP, with no result, 2 runs: 5,318 to 7,574 s each on 16 vCPUs (AMD EPYC).", "r²SCAN+rVV10 elastic constants in VASP, 6 runs (100 atoms): 676 to 1,448 s each on 16 vCPUs (AMD EPYC, Intel Xeon).", "HSE06 levels in VASP, 4 runs (100 atoms): 151 to 381 s each on 16 vCPUs (AMD EPYC, Intel Xeon).", "r²SCAN optical spectrum in VASP, 4 runs (100 atoms): 546 to 783 s each on 16 vCPUs (AMD EPYC, Intel Xeon).", "r²SCAN response to a field in VASP, 2 runs (100 atoms): 2,819 to 4,186 s each on 16 vCPUs (AMD EPYC).", "r²SCAN+rVV10 force constants in VASP, 2 runs (100 atoms): 653 to 711 s each on 16 vCPUs (AMD EPYC, Intel Xeon)."]}